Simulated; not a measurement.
{"series": "XPS lines: Cl, at the dangling bond that H123 leaves in a stack of SiO₂ on Si(110), and in stacks of the same bonding, by the channel's share of Ge", "what_changes": "the channel's share of Ge. The atom with the hole differs too, as each member says", "about": "These values are gathered from the members' own records, and the series may have further members that aren't given here. A pair of members is compared in the methods that have both. The methods disagree on it if two put it in opposite orders, each by more than any stated margin, and it's otherwise too close to tell if one is within that margin. Signs are counted likewise. A percentage is null where the mean size is within the margin. Agreement between methods doesn't show that they're right.", "quantities": [{"quantity": "the added atom's Cl 2p₃/₂ binding energy from the valence edge of the first layer, in eV, with the defect in charge 0", "methods_and_checks": [{"for": ["0%: a dangling bond on Si, backed by two O and one Si, with Cl (built at H123), 1.8 Å into the amorphous SiO₂ from interface 1: Cl232, added, with bonds to one Si"], "about": "XPS binding energies by ΔSCF in VASP 6.6.1, with plane waves to 420 eV and PAW potentials, in the screened hybrid HSE06, the meta-GGA r²SCAN and the GGA PBEsol, each self-consistent. A binding energy is the total energy with one core electron taken from one atom, less the ground state's, with the atoms held. The valence electrons relax about the hole. The hole is spherical and has no spin, and the other core electrons are frozen, so there are no multiplets, spin–orbit splittings, satellites or widths. The structures were relaxed beforehand in our DFT code's HSE06. The runs have the one k-point (¼, ¼, ¼). The electron leaves the cell, and the hole's periodic images are removed by this study's own solution of Komsa and Pasquarello's model, with the layers' calculated optical permittivities. That leaves a lone hole at its nearest interface, with the thick layer on each side going on for ever, and with any layer of under 8.5 Å between them as it is. No layer has free carriers. The defect has the lowest form that a search found near its site, from starts that were built by rule or proposed by learned potentials. It's named as it was built, and its bonds show what it became. Only a few of the added and near atoms have a hole. Most near ones were picked for a bond to an added atom or for the largest change of their potential in our DFT code, so they aren't typical. Each charge has the spin that a search for lower electronic states found in our DFT code, and keeps it with the hole. Of the charges that stayed at the defect, those given are up to three that HSE06 has lowest as the Fermi level crosses the gap of Si, with the one at its top, and the neutral one of a bare O vacancy. None under −4 was tried, and those over +4 only for some impurities and added protons. The defect's own images are removed by that model too, with static permittivities, and its cell is lined up with the clean stack at the far atoms. Each binding energy is calculated as a difference from the same line in a gas, and put on an absolute scale by the measured Cl 2p₃/₂ at 207.22 eV in HCl (as given in Jolly, Lawrence Berkeley Laboratory report LBL-2565, 1974, on an old scale that is probably about 0.2 eV low). A shift uses no measured value. The valence edge of Si is its bulk's, at the layer's middle in the clean stack, in each functional's own bands, and a crystal's includes spin–orbit coupling. Its distance from this cell's last filled level is our DFT code's, with r²SCAN's for PBEsol. A measurement from the Fermi level is higher by that level's height over the edge. Against measurements, this study's HSE06 values (r²SCAN's at metals) were off on average by 0.32 eV (28.4%) in 55 shifts of atoms at interfaces or defects (with the right sign in 50 of the 51 of 0.3 eV or more), 0.33 eV (12.1%) in 16 shifts between layers (with the right sign in 16 of the 16 of 0.3 eV or more) and 0.42 eV (42% of a typical shift of 1 eV) in 38 lines counted from another element's or from a metal's Fermi level. Our marks are 25% with nine right signs in ten for each of the first two groups, and 0.5 eV for the third. By those, the first misses. Without GeO₂'s values, whose miss led us to change Ge's PAW file, the first group was 0.29 eV (26.6%) off, and the first misses. 49 more measured values have no calculated one. A measured peak's assignment to a bonding is itself often inferred, and some were measured on another shell, as Ga's and Ge's 3d. As a test of the frozen core, HSE06's shifts between gas molecules were set against all-electron ΔSCF in PySCF: Cl 2p was, on average over 2 shifts, 0.04 eV (4%) too large. Each value is one atom's, in one small model, and atoms of one bonding differ by a few tenths of an eV in a glass. The core is frozen but for the hole."}, {"for": ["25%: a dangling bond on Si, backed by two O and one Si, with Cl (built at H123), 1.8 Å into the amorphous SiO₂ from interface 1: Cl232, added, with bonds to one Si"], "about": "XPS binding energies by ΔSCF in VASP 6.6.1, with plane waves to 420 eV and PAW potentials, in the screened hybrid HSE06, the meta-GGA r²SCAN and the GGA PBEsol, each self-consistent. A binding energy is the total energy with one core electron taken from one atom, less the ground state's, with the atoms held. The valence electrons relax about the hole. The hole is spherical and has no spin, and the other core electrons are frozen, so there are no multiplets, spin–orbit splittings, satellites or widths. The structures were relaxed beforehand in our DFT code's HSE06. The runs have the one k-point (¼, ¼, ¼). The electron leaves the cell, and the hole's periodic images are removed by this study's own solution of Komsa and Pasquarello's model, with the layers' calculated optical permittivities. That leaves a lone hole at its nearest interface, with the thick layer on each side going on for ever, and with any layer of under 8.5 Å between them as it is. No layer has free carriers. The defect has the lowest form that a search found near its site, from starts that were built by rule or proposed by learned potentials. It's named as it was built, and its bonds show what it became. Only a few of the added and near atoms have a hole. Most near ones were picked for a bond to an added atom or for the largest change of their potential in our DFT code, so they aren't typical. Each charge has the spin that a search for lower electronic states found in our DFT code, and keeps it with the hole. Of the charges that stayed at the defect, those given are up to three that HSE06 has lowest as the Fermi level crosses the gap of Si₀.₇₅Ge₀.₂₅, with the one at its top, and the neutral one of a bare O vacancy. None under −4 was tried, and those over +4 only for some impurities and added protons. The defect's own images are removed by that model too, with static permittivities, and its cell is lined up with the clean stack at the far atoms. Each binding energy is calculated as a difference from the same line in a gas, and put on an absolute scale by the measured Cl 2p₃/₂ at 207.22 eV in HCl (as given in Jolly, Lawrence Berkeley Laboratory report LBL-2565, 1974, on an old scale that is probably about 0.2 eV low). A shift uses no measured value. The valence edge of Si₀.₇₅Ge₀.₂₅ is its bulk's, at the layer's middle in the clean stack, in each functional's own bands, and a crystal's includes spin–orbit coupling. Its distance from this cell's last filled level is our DFT code's, with r²SCAN's for PBEsol. A measurement from the Fermi level is higher by that level's height over the edge. Against measurements, this study's HSE06 values (r²SCAN's at metals) were off on average by 0.32 eV (28.4%) in 55 shifts of atoms at interfaces or defects (with the right sign in 50 of the 51 of 0.3 eV or more), 0.33 eV (12.1%) in 16 shifts between layers (with the right sign in 16 of the 16 of 0.3 eV or more) and 0.42 eV (42% of a typical shift of 1 eV) in 38 lines counted from another element's or from a metal's Fermi level. Our marks are 25% with nine right signs in ten for each of the first two groups, and 0.5 eV for the third. By those, the first misses. Without GeO₂'s values, whose miss led us to change Ge's PAW file, the first group was 0.29 eV (26.6%) off, and the first misses. 49 more measured values have no calculated one. A measured peak's assignment to a bonding is itself often inferred, and some were measured on another shell, as Ga's and Ge's 3d. As a test of the frozen core, HSE06's shifts between gas molecules were set against all-electron ΔSCF in PySCF: Cl 2p was, on average over 2 shifts, 0.04 eV (4%) too large. Each value is one atom's, in one small model, and atoms of one bonding differ by a few tenths of an eV in a glass. The core is frozen but for the hole."}], "members": [{"member": "0%: a dangling bond on Si, backed by two O and one Si, with Cl (built at H123), 1.8 Å into the amorphous SiO₂ from interface 1: Cl232, added, with bonds to one Si", "HSE06": 198.74, "r²SCAN": 199.03, "PBEsol": 199.16}, {"member": "25%: a dangling bond on Si, backed by two O and one Si, with Cl (built at H123), 1.8 Å into the amorphous SiO₂ from interface 1: Cl232, added, with bonds to one Si", "HSE06": 199.0, "r²SCAN": 199.28, "PBEsol": 199.39}], "agreement": {"margin": 0.1, "all methods": {"on_each_member's_sign": {"agree": 2, "disagree": 0}, "on_each_pair's_order": {"agree": 1, "disagree": 0}}, "r²SCAN against HSE06": {"on_each_member's_sign": {"agree": 2, "disagree": 0}, "on_each_pair's_order": {"agree": 1, "disagree": 0}, "mean_difference": 0.285, "mean_absolute_difference_as_percent_of_the_mean_size": 0.1, "mean_absolute_difference_in_changes_between_members_as_percent_of_their_mean_size": 3.8}, "PBEsol against HSE06": {"on_each_member's_sign": {"agree": 2, "disagree": 0}, "on_each_pair's_order": {"agree": 1, "disagree": 0}, "mean_difference": 0.405, "mean_absolute_difference_as_percent_of_the_mean_size": 0.2, "mean_absolute_difference_in_changes_between_members_as_percent_of_their_mean_size": 11.5}}}, {"quantity": "the change that the defect makes in an atom's O 1s binding energy, in eV, with the defect in charge 0", "methods_and_checks": [{"for": ["0%: a dangling bond on Si, backed by two O and one Si, with Cl (built at H123), 1.8 Å into the amorphous SiO₂ from interface 1: O189, 2.2 Å from the defect's centre, with bonds to two Si"], "about": "XPS binding energies by ΔSCF in VASP 6.6.1, with plane waves to 420 eV and PAW potentials, in the screened hybrid HSE06, the meta-GGA r²SCAN and the GGA PBEsol, each self-consistent. A binding energy is the total energy with one core electron taken from one atom, less the ground state's, with the atoms held. The valence electrons relax about the hole. The hole is spherical and has no spin, and the other core electrons are frozen, so there are no multiplets, spin–orbit splittings, satellites or widths. The structures were relaxed beforehand in our DFT code's HSE06. The runs have the one k-point (¼, ¼, ¼). The electron leaves the cell, and the hole's periodic images are removed by this study's own solution of Komsa and Pasquarello's model, with the layers' calculated optical permittivities. That leaves a lone hole at its nearest interface, with the thick layer on each side going on for ever, and with any layer of under 8.5 Å between them as it is. No layer has free carriers. The defect has the lowest form that a search found near its site, from starts that were built by rule or proposed by learned potentials. It's named as it was built, and its bonds show what it became. Only a few of the added and near atoms have a hole. Most near ones were picked for a bond to an added atom or for the largest change of their potential in our DFT code, so they aren't typical. Each charge has the spin that a search for lower electronic states found in our DFT code, and keeps it with the hole. Of the charges that stayed at the defect, those given are up to three that HSE06 has lowest as the Fermi level crosses the gap of Si, with the one at its top, and the neutral one of a bare O vacancy. None under −4 was tried, and those over +4 only for some impurities and added protons. The defect's own images are removed by that model too, with static permittivities, and its cell is lined up with the clean stack at the far atoms. Each binding energy is calculated as a difference from the same line in a gas, and put on an absolute scale by the measured O 1s at 539.9 eV in H₂O (as given in Huang, J. Chem. Theory Comput., 20, 7990, 2024). A shift uses no measured value. The valence edge of Si is its bulk's, at the layer's middle in the clean stack, in each functional's own bands, and a crystal's includes spin–orbit coupling. Its distance from this cell's last filled level is our DFT code's, with r²SCAN's for PBEsol. A measurement from the Fermi level is higher by that level's height over the edge. Against measurements, this study's HSE06 values (r²SCAN's at metals) were off on average by 0.32 eV (28.4%) in 55 shifts of atoms at interfaces or defects (with the right sign in 50 of the 51 of 0.3 eV or more), 0.33 eV (12.1%) in 16 shifts between layers (with the right sign in 16 of the 16 of 0.3 eV or more) and 0.42 eV (42% of a typical shift of 1 eV) in 38 lines counted from another element's or from a metal's Fermi level. Our marks are 25% with nine right signs in ten for each of the first two groups, and 0.5 eV for the third. By those, the first misses. Without GeO₂'s values, whose miss led us to change Ge's PAW file, the first group was 0.29 eV (26.6%) off, and the first misses. 49 more measured values have no calculated one. A measured peak's assignment to a bonding is itself often inferred, and some were measured on another shell, as Ga's and Ge's 3d. Of the shifts in the first two groups, O's 12 were 0.50 eV (32.1%) off. As a test of the frozen core, HSE06's shifts between gas molecules were set against all-electron ΔSCF in PySCF: O 1s was, on average over 15 shifts, 0.02 eV (1%) off. Each value is one atom's, in one small model, and atoms of one bonding differ by a few tenths of an eV in a glass. The core is frozen but for the hole."}, {"for": ["25%: a dangling bond on Si, backed by two O and one Si, with Cl (built at H123), 1.8 Å into the amorphous SiO₂ from interface 1: O189, 2.2 Å from the defect's centre, with bonds to two Si"], "about": "XPS binding energies by ΔSCF in VASP 6.6.1, with plane waves to 420 eV and PAW potentials, in the screened hybrid HSE06, the meta-GGA r²SCAN and the GGA PBEsol, each self-consistent. A binding energy is the total energy with one core electron taken from one atom, less the ground state's, with the atoms held. The valence electrons relax about the hole. The hole is spherical and has no spin, and the other core electrons are frozen, so there are no multiplets, spin–orbit splittings, satellites or widths. The structures were relaxed beforehand in our DFT code's HSE06. The runs have the one k-point (¼, ¼, ¼). The electron leaves the cell, and the hole's periodic images are removed by this study's own solution of Komsa and Pasquarello's model, with the layers' calculated optical permittivities. That leaves a lone hole at its nearest interface, with the thick layer on each side going on for ever, and with any layer of under 8.5 Å between them as it is. No layer has free carriers. The defect has the lowest form that a search found near its site, from starts that were built by rule or proposed by learned potentials. It's named as it was built, and its bonds show what it became. Only a few of the added and near atoms have a hole. Most near ones were picked for a bond to an added atom or for the largest change of their potential in our DFT code, so they aren't typical. Each charge has the spin that a search for lower electronic states found in our DFT code, and keeps it with the hole. Of the charges that stayed at the defect, those given are up to three that HSE06 has lowest as the Fermi level crosses the gap of Si₀.₇₅Ge₀.₂₅, with the one at its top, and the neutral one of a bare O vacancy. None under −4 was tried, and those over +4 only for some impurities and added protons. The defect's own images are removed by that model too, with static permittivities, and its cell is lined up with the clean stack at the far atoms. Each binding energy is calculated as a difference from the same line in a gas, and put on an absolute scale by the measured O 1s at 539.9 eV in H₂O (as given in Huang, J. Chem. Theory Comput., 20, 7990, 2024). A shift uses no measured value. The valence edge of Si₀.₇₅Ge₀.₂₅ is its bulk's, at the layer's middle in the clean stack, in each functional's own bands, and a crystal's includes spin–orbit coupling. Its distance from this cell's last filled level is our DFT code's, with r²SCAN's for PBEsol. A measurement from the Fermi level is higher by that level's height over the edge. Against measurements, this study's HSE06 values (r²SCAN's at metals) were off on average by 0.32 eV (28.4%) in 55 shifts of atoms at interfaces or defects (with the right sign in 50 of the 51 of 0.3 eV or more), 0.33 eV (12.1%) in 16 shifts between layers (with the right sign in 16 of the 16 of 0.3 eV or more) and 0.42 eV (42% of a typical shift of 1 eV) in 38 lines counted from another element's or from a metal's Fermi level. Our marks are 25% with nine right signs in ten for each of the first two groups, and 0.5 eV for the third. By those, the first misses. Without GeO₂'s values, whose miss led us to change Ge's PAW file, the first group was 0.29 eV (26.6%) off, and the first misses. 49 more measured values have no calculated one. A measured peak's assignment to a bonding is itself often inferred, and some were measured on another shell, as Ga's and Ge's 3d. Of the shifts in the first two groups, O's 12 were 0.50 eV (32.1%) off. As a test of the frozen core, HSE06's shifts between gas molecules were set against all-electron ΔSCF in PySCF: O 1s was, on average over 15 shifts, 0.02 eV (1%) off. Each value is one atom's, in one small model, and atoms of one bonding differ by a few tenths of an eV in a glass. The core is frozen but for the hole."}], "members": [{"member": "0%: a dangling bond on Si, backed by two O and one Si, with Cl (built at H123), 1.8 Å into the amorphous SiO₂ from interface 1: O189, 2.2 Å from the defect's centre, with bonds to two Si", "HSE06": 0.19, "r²SCAN": 0.18, "PBEsol": 0.16}, {"member": "25%: a dangling bond on Si, backed by two O and one Si, with Cl (built at H123), 1.8 Å into the amorphous SiO₂ from interface 1: O189, 2.2 Å from the defect's centre, with bonds to two Si", "HSE06": 0.2, "r²SCAN": 0.19, "PBEsol": 0.17}], "agreement": {"margin": 0.1, "all methods": {"on_each_member's_sign": {"agree": 2, "disagree": 0}, "on_each_pair's_order": {"agree": 0, "disagree": 0, "too_close_to_tell": 1}}, "r²SCAN against HSE06": {"on_each_member's_sign": {"agree": 2, "disagree": 0}, "on_each_pair's_order": {"agree": 0, "disagree": 0, "too_close_to_tell": 1}, "mean_difference": -0.01, "mean_absolute_difference_as_percent_of_the_mean_size": 5.1, "mean_absolute_difference_in_changes_between_members_as_percent_of_their_mean_size": null}, "PBEsol against HSE06": {"on_each_member's_sign": {"agree": 2, "disagree": 0}, "on_each_pair's_order": {"agree": 0, "disagree": 0, "too_close_to_tell": 1}, "mean_difference": -0.03, "mean_absolute_difference_as_percent_of_the_mean_size": 15.4, "mean_absolute_difference_in_changes_between_members_as_percent_of_their_mean_size": null}}}, {"quantity": "the change that the defect makes in an atom's Si 2p binding energy, in eV, with the defect in charge 0", "methods_and_checks": [{"for": ["0%: a dangling bond on Si, backed by two O and one Si, with Cl (built at H123), 1.8 Å into the amorphous SiO₂ from interface 1: Si122, bonded to the added Cl, with bonds to two O, one Cl and one Si"], "about": "XPS binding energies by ΔSCF in VASP 6.6.1, with plane waves to 420 eV and PAW potentials, in the screened hybrid HSE06, the meta-GGA r²SCAN and the GGA PBEsol, each self-consistent. A binding energy is the total energy with one core electron taken from one atom, less the ground state's, with the atoms held. The valence electrons relax about the hole. The hole is spherical and has no spin, and the other core electrons are frozen, so there are no multiplets, spin–orbit splittings, satellites or widths. The structures were relaxed beforehand in our DFT code's HSE06. The runs have the one k-point (¼, ¼, ¼). The electron leaves the cell, and the hole's periodic images are removed by this study's own solution of Komsa and Pasquarello's model, with the layers' calculated optical permittivities. That leaves a lone hole at its nearest interface, with the thick layer on each side going on for ever, and with any layer of under 8.5 Å between them as it is. No layer has free carriers. The defect has the lowest form that a search found near its site, from starts that were built by rule or proposed by learned potentials. It's named as it was built, and its bonds show what it became. Only a few of the added and near atoms have a hole. Most near ones were picked for a bond to an added atom or for the largest change of their potential in our DFT code, so they aren't typical. Each charge has the spin that a search for lower electronic states found in our DFT code, and keeps it with the hole. Of the charges that stayed at the defect, those given are up to three that HSE06 has lowest as the Fermi level crosses the gap of Si, with the one at its top, and the neutral one of a bare O vacancy. None under −4 was tried, and those over +4 only for some impurities and added protons. The defect's own images are removed by that model too, with static permittivities, and its cell is lined up with the clean stack at the far atoms. Each binding energy is calculated as a difference from the same line in a gas, and put on an absolute scale by the measured Si 2p at 107.3 eV in SiH₄ (as given in Ozaki, arXiv:1607.05544, 2016). A shift uses no measured value. The valence edge of Si is its bulk's, at the layer's middle in the clean stack, in each functional's own bands, and a crystal's includes spin–orbit coupling. Its distance from this cell's last filled level is our DFT code's, with r²SCAN's for PBEsol. A measurement from the Fermi level is higher by that level's height over the edge. Against measurements, this study's HSE06 values (r²SCAN's at metals) were off on average by 0.32 eV (28.4%) in 55 shifts of atoms at interfaces or defects (with the right sign in 50 of the 51 of 0.3 eV or more), 0.33 eV (12.1%) in 16 shifts between layers (with the right sign in 16 of the 16 of 0.3 eV or more) and 0.42 eV (42% of a typical shift of 1 eV) in 38 lines counted from another element's or from a metal's Fermi level. Our marks are 25% with nine right signs in ten for each of the first two groups, and 0.5 eV for the third. By those, the first misses. Without GeO₂'s values, whose miss led us to change Ge's PAW file, the first group was 0.29 eV (26.6%) off, and the first misses. 49 more measured values have no calculated one. A measured peak's assignment to a bonding is itself often inferred, and some were measured on another shell, as Ga's and Ge's 3d. Of the shifts in the first two groups, Si's 36 were 0.20 eV (10.8%) off. As a test of the frozen core, HSE06's shifts between gas molecules were set against all-electron ΔSCF in PySCF: Si 2p was, on average over 5 shifts, 0.26 eV (12%) too large. Each value is one atom's, in one small model, and atoms of one bonding differ by a few tenths of an eV in a glass. The core is frozen but for the hole."}, {"for": ["25%: a dangling bond on Si, backed by two O and one Si, with Cl (built at H123), 1.8 Å into the amorphous SiO₂ from interface 1: Si122, bonded to the added Cl, with bonds to two O, one Cl and one Si"], "about": "XPS binding energies by ΔSCF in VASP 6.6.1, with plane waves to 420 eV and PAW potentials, in the screened hybrid HSE06, the meta-GGA r²SCAN and the GGA PBEsol, each self-consistent. A binding energy is the total energy with one core electron taken from one atom, less the ground state's, with the atoms held. The valence electrons relax about the hole. The hole is spherical and has no spin, and the other core electrons are frozen, so there are no multiplets, spin–orbit splittings, satellites or widths. The structures were relaxed beforehand in our DFT code's HSE06. The runs have the one k-point (¼, ¼, ¼). The electron leaves the cell, and the hole's periodic images are removed by this study's own solution of Komsa and Pasquarello's model, with the layers' calculated optical permittivities. That leaves a lone hole at its nearest interface, with the thick layer on each side going on for ever, and with any layer of under 8.5 Å between them as it is. No layer has free carriers. The defect has the lowest form that a search found near its site, from starts that were built by rule or proposed by learned potentials. It's named as it was built, and its bonds show what it became. Only a few of the added and near atoms have a hole. Most near ones were picked for a bond to an added atom or for the largest change of their potential in our DFT code, so they aren't typical. Each charge has the spin that a search for lower electronic states found in our DFT code, and keeps it with the hole. Of the charges that stayed at the defect, those given are up to three that HSE06 has lowest as the Fermi level crosses the gap of Si₀.₇₅Ge₀.₂₅, with the one at its top, and the neutral one of a bare O vacancy. None under −4 was tried, and those over +4 only for some impurities and added protons. The defect's own images are removed by that model too, with static permittivities, and its cell is lined up with the clean stack at the far atoms. Each binding energy is calculated as a difference from the same line in a gas, and put on an absolute scale by the measured Si 2p at 107.3 eV in SiH₄ (as given in Ozaki, arXiv:1607.05544, 2016). A shift uses no measured value. The valence edge of Si₀.₇₅Ge₀.₂₅ is its bulk's, at the layer's middle in the clean stack, in each functional's own bands, and a crystal's includes spin–orbit coupling. Its distance from this cell's last filled level is our DFT code's, with r²SCAN's for PBEsol. A measurement from the Fermi level is higher by that level's height over the edge. Against measurements, this study's HSE06 values (r²SCAN's at metals) were off on average by 0.32 eV (28.4%) in 55 shifts of atoms at interfaces or defects (with the right sign in 50 of the 51 of 0.3 eV or more), 0.33 eV (12.1%) in 16 shifts between layers (with the right sign in 16 of the 16 of 0.3 eV or more) and 0.42 eV (42% of a typical shift of 1 eV) in 38 lines counted from another element's or from a metal's Fermi level. Our marks are 25% with nine right signs in ten for each of the first two groups, and 0.5 eV for the third. By those, the first misses. Without GeO₂'s values, whose miss led us to change Ge's PAW file, the first group was 0.29 eV (26.6%) off, and the first misses. 49 more measured values have no calculated one. A measured peak's assignment to a bonding is itself often inferred, and some were measured on another shell, as Ga's and Ge's 3d. Of the shifts in the first two groups, Si's 36 were 0.20 eV (10.8%) off. As a test of the frozen core, HSE06's shifts between gas molecules were set against all-electron ΔSCF in PySCF: Si 2p was, on average over 5 shifts, 0.26 eV (12%) too large. Each value is one atom's, in one small model, and atoms of one bonding differ by a few tenths of an eV in a glass. The core is frozen but for the hole."}], "members": [{"member": "0%: a dangling bond on Si, backed by two O and one Si, with Cl (built at H123), 1.8 Å into the amorphous SiO₂ from interface 1: Si122, bonded to the added Cl, with bonds to two O, one Cl and one Si", "HSE06": 0.64, "r²SCAN": 0.62, "PBEsol": 0.57}, {"member": "25%: a dangling bond on Si, backed by two O and one Si, with Cl (built at H123), 1.8 Å into the amorphous SiO₂ from interface 1: Si122, bonded to the added Cl, with bonds to two O, one Cl and one Si", "HSE06": 0.64, "r²SCAN": 0.62, "PBEsol": 0.57}], "agreement": {"margin": 0.1, "all methods": {"on_each_member's_sign": {"agree": 2, "disagree": 0}, "on_each_pair's_order": {"agree": 0, "disagree": 0, "too_close_to_tell": 1}}, "r²SCAN against HSE06": {"on_each_member's_sign": {"agree": 2, "disagree": 0}, "on_each_pair's_order": {"agree": 0, "disagree": 0, "too_close_to_tell": 1}, "mean_difference": -0.02, "mean_absolute_difference_as_percent_of_the_mean_size": 3.1, "mean_absolute_difference_in_changes_between_members_as_percent_of_their_mean_size": null}, "PBEsol against HSE06": {"on_each_member's_sign": {"agree": 2, "disagree": 0}, "on_each_pair's_order": {"agree": 0, "disagree": 0, "too_close_to_tell": 1}, "mean_difference": -0.07, "mean_absolute_difference_as_percent_of_the_mean_size": 10.9, "mean_absolute_difference_in_changes_between_members_as_percent_of_their_mean_size": null}}}]}